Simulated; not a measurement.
{"formula": "C", "crystal": "diamond", "space_group": "Fd-3m", "property": "how much a point defect lowers the lattice thermal conductivity", "of": {"defect": "Ar between the atoms", "charge": 0, "unpaired_electrons": 0, "masses_amu": {"Ar": 39.9}, "1e20_per_cm3_as_percent_of_the_atoms": 0.056}, "series": ["Defects between the atoms in diamond, at a charge of 0, as scatterers of heat", "Ar between the atoms in diamond, at each charge, as a scatterer of heat", "Ar between the atoms in different crystals, at a charge of 0, as a scatterer of heat"], "method": {"programs": "VASP 6.6.1 for the forces, phono3py 4.13 for three-phonon scattering and the Boltzmann equation, FourPhonon 1.3 for four-phonon scattering, and our own scripts for the sum over the three lowest branches, isotope scattering (by Tamura's formula), relaxations, force constants and T-matrix", "steps": ["The defect's spin and starting structure were taken from a separate search of ours in VASP, among several structures. By that search's energies in r²SCAN, set against HSE06's band edges, this is its stable charge for Fermi levels from 1.56 to 5.3 eV above the valence-band top, in a gap of 5.3 eV.", "It was relaxed in r²SCAN in supercells of 64 and 216 sites, and from r²SCAN's structure in HSE06 and in PBEsol in 64, each at that method's own lattice constants. Since one k-point can distort a defect in the small supercell, r²SCAN relaxed it there with 4 symmetric ones, and the force that one alone then leaves was taken out of the other two methods' relaxations. Its distances and stretching constants are given for the large supercell in r²SCAN, and for the small one in the other two.", "In each of those, force constants were calculated for the guest and its first neighbours, and for any far-moved or spin-bearing atoms and their neighbours, by moves of ±0.02 Å, with symmetry used for equivalent atoms. In r²SCAN's small supercell that was done for the nearest 17 atoms, out to about the second neighbours, and every method takes the outer ones' part from there. HSE06 and PBEsol take the change from the small supercell to the large one from r²SCAN. Further out, to about 7 Å, the change in the force constants comes from the defect's strain and the pure crystal's third-order constants.", "Each phonon's rate of scattering is the T-matrix's, which holds to all orders for one defect in an endless crystal (after Mingo and others, 2010). It's averaged over the defect's orientations, multiplied by the concentration, and added to the phonon's other rates. A rate that is given for a frequency is a weighted mean over the phonons within about 12% of it, each scaled to it as the fourth power (or within about 20% and as the square, for the pure crystal's). So near a sharp resonance it can be far from the rate at that very frequency. Mass and bonds interfere, so their separate parts don't add up to the whole. A resonance here is a frequency at which one scattering channel's phase shift rises through an odd multiple of π/2, where that channel scatters as strongly as it can. It may be sharp or very broad, and is counted only if the shift goes on by at least 0.1π before it falls back. The shifts are found with the crystal's spectrum smoothed over about 0.2% of its highest frequency, so a resonance that needs a sharper feature of that spectrum, such as a flat band's edge, isn't counted. In 200 tests on coarser grids of frequencies and wavevectors, 96% gave the same result within 3%. In the others the lowest resonance moved by up to 60%, or was found on only one grid.", "The pure crystal was relaxed in each method, at 0 K and with no thermal expansion. HSE06's was relaxed in r²SCAN with the hybrid's change in the forces and stress added, as found in a supercell of 64 atoms.", "Its harmonic force constants come from moving each atom by ±0.02 Å, in r²SCAN in a supercell of 216 atoms. HSE06's and PBEsol's are those, plus the method's own difference from r²SCAN in 64 atoms. Each supercell has one k-point, away from Γ, and a cutoff of 420 eV.", "Its third- and fourth-order constants were fitted to the forces in small, randomly shaken supercells, in r²SCAN and in PBEsol. HSE06 has no fit of its own. It takes r²SCAN's, with the third order multiplied by 1.06, the ratio of the two methods' cubic forces in one shaken supercell.", "The conductivity is the lattice's alone, with three-phonon, four-phonon and natural isotope scattering, and is a mean over directions unless one is named. Relaxation times were summed over a mesh of 29,791 wavevectors, except in the three lowest branches, which our own script summed over 6,000 distinct ones that crowd towards Γ. There the three- and four-phonon rates are interpolated, with the three-phonon ones near Γ calculated on meshes two and four times as fine. For longer waves than were calculated, both are taken to fall as the square of the frequency. What the full solution of the Boltzmann equation adds to the relaxation times' result was taken from a mesh of 9,261 wavevectors, and the tunnelling between branches was added."], "known_error": "This method missed our pass mark against measurements at 300 K. For 11 impurities that give few free carriers, r²SCAN's added thermal resistivity is typically off by a factor of 1.6, either way, where the mark was 1.5. The worst three are off by 2.5 to 3, and the conductivity itself typically by 22%. Of 21 pairs of their samples that differ clearly, 15 are in the right order. A twelfth impurity gave no result. No interstitial is in that check. The change in the force constants is cut off beyond the nearest atoms, in every method alike. Against r²SCAN's own forces for a frozen sound wave, on ten dopants, that put the bonds' part of the scattering off by about 10% in the middle of the acoustic band, and by a typical factor of 1.5 (2.7 at worst) at the lowest frequencies tested, either way. Against published calculations of 12 defects, r²SCAN's added resistivity is within 40% for nine. For three shallow dopants it's about two to four times smaller than theirs, which we haven't explained."}, "results": {"r²SCAN": {"mean_conductivity_at_300_K_W_per_m_K": {"pure": 2250, "1e17 per cm³": 2230, "1e18 per cm³": 2090, "1e19 per cm³": 1400, "1e20 per cm³": 539, "1e21 per cm³": 193}, "defects_per_cm3_that_lower_it_by": {"a tenth": 1.4e+18, "half": 1.9e+19}, "with_1e20_defects_per_cm3": {"fall_at_300_K_percent": 76, "added_thermal_resistivity_at_300_K_m_K_per_kW": 1.4, "conductivity_at_300_K_with_part_of_the_scattering_W_per_m_K": {"the change of the bonds alone, as if the guest had no mass": 812}, "other_conductivities_W_per_m_K": {"at 200 K": {"pure": 4770, "with_defects": 1040}, "at 400 K": {"pure": 1540, "with_defects": 434}, "at 600 K": {"pure": 964, "with_defects": 366}, "with boundaries that limit free paths to 20 nm, at 300 K": {"pure": 77.9, "with_defects": 59.0}, "with boundaries that limit free paths to 100 nm, at 300 K": {"pure": 314, "with_defects": 147}, "with boundaries that limit free paths to 1000 nm, at 300 K": {"pure": 1220, "with_defects": 277}}, "below_which_half_of_the_heat_is_carried_by_relaxation_times_at_300_K": {"frequency_THz": {"pure": 14}, "free_path_nm": {"pure": 500}}, "mean_scattering_rates_of_phonons_at_300_K_per_ns": {"4 THz": {"by_the_defects": 0.75, "by_their_bonds_alone": 0.11, "in_the_pure_crystal": 4.3}, "6 THz": {"by_the_defects": 7.1, "by_their_bonds_alone": 0.63, "in_the_pure_crystal": 8.7}, "8 THz": {"by_the_defects": 220, "by_their_bonds_alone": 2.9, "in_the_pure_crystal": 13}, "12 THz": {"by_the_defects": 140, "by_their_bonds_alone": 24, "in_the_pure_crystal": 19}, "16 THz": {"by_the_defects": 140, "by_their_bonds_alone": 91, "in_the_pure_crystal": 21}, "24 THz": {"by_the_defects": 140, "by_their_bonds_alone": 150, "in_the_pure_crystal": 40}}}, "lowest_resonance": {"frequency_THz": 8.1}, "the_guest's_neighbours": [{"to": "1 C", "distance_Å": 1.47, "stretching_constant_eV_per_Å2": 49.0}, {"to": "2 C", "distance_Å": 1.69, "stretching_constant_eV_per_Å2": 16.7}], "principal_stiffnesses_against_moving_that_atom_alone_eV_per_Å2": {"Ar": [20.3, 58.3, 82.9]}}, "HSE06": {"mean_conductivity_at_300_K_W_per_m_K": {"pure": 2510, "1e17 per cm³": 2490, "1e18 per cm³": 2320, "1e19 per cm³": 1560, "1e20 per cm³": 611, "1e21 per cm³": 215}, "defects_per_cm3_that_lower_it_by": {"a tenth": 1.4e+18, "half": 1.9e+19}, "with_1e20_defects_per_cm3": {"fall_at_300_K_percent": 76, "added_thermal_resistivity_at_300_K_m_K_per_kW": 1.2, "conductivity_at_300_K_with_part_of_the_scattering_W_per_m_K": {"the change of the bonds alone, as if the guest had no mass": 940}, "other_conductivities_W_per_m_K": {"at 200 K": {"pure": 5440, "with_defects": 1170}, "at 400 K": {"pure": 1700, "with_defects": 489}, "at 600 K": {"pure": 1060, "with_defects": 412}, "with boundaries that limit free paths to 20 nm, at 300 K": {"pure": 79.3, "with_defects": 61.0}, "with boundaries that limit free paths to 100 nm, at 300 K": {"pure": 323, "with_defects": 156}, "with boundaries that limit free paths to 1000 nm, at 300 K": {"pure": 1300, "with_defects": 299}}, "below_which_half_of_the_heat_is_carried_by_relaxation_times_at_300_K": {"frequency_THz": {"pure": 14}, "free_path_nm": {"pure": 580}}, "mean_scattering_rates_of_phonons_at_300_K_per_ns": {"4 THz": {"by_the_defects": 0.71, "by_their_bonds_alone": 0.098, "in_the_pure_crystal": 3.3}, "6 THz": {"by_the_defects": 6.8, "by_their_bonds_alone": 0.55, "in_the_pure_crystal": 6.9}, "8 THz": {"by_the_defects": 230, "by_their_bonds_alone": 2.7, "in_the_pure_crystal": 11}, "12 THz": {"by_the_defects": 120, "by_their_bonds_alone": 22, "in_the_pure_crystal": 17}, "16 THz": {"by_the_defects": 150, "by_their_bonds_alone": 89, "in_the_pure_crystal": 19}, "24 THz": {"by_the_defects": 130, "by_their_bonds_alone": 130, "in_the_pure_crystal": 38}}}, "lowest_resonance": {"frequency_THz": 8.1}, "the_guest's_neighbours": [{"to": "1 C", "distance_Å": 1.45, "stretching_constant_eV_per_Å2": 53.3}, {"to": "2 C", "distance_Å": 1.66, "stretching_constant_eV_per_Å2": 18.4}], "principal_stiffnesses_against_moving_that_atom_alone_eV_per_Å2": {"Ar": [20.5, 61.5, 86.4]}}, "PBEsol": {"mean_conductivity_at_300_K_W_per_m_K": {"pure": 2220, "1e17 per cm³": 2200, "1e18 per cm³": 2070, "1e19 per cm³": 1410, "1e20 per cm³": 541, "1e21 per cm³": 189}, "defects_per_cm3_that_lower_it_by": {"a tenth": 1.5e+18, "half": 2e+19}, "with_1e20_defects_per_cm3": {"fall_at_300_K_percent": 76, "added_thermal_resistivity_at_300_K_m_K_per_kW": 1.4, "conductivity_at_300_K_with_part_of_the_scattering_W_per_m_K": {"the change of the bonds alone, as if the guest had no mass": 818}, "other_conductivities_W_per_m_K": {"at 200 K": {"pure": 4770, "with_defects": 1030}, "at 400 K": {"pure": 1510, "with_defects": 440}, "at 600 K": {"pure": 934, "with_defects": 370}, "with boundaries that limit free paths to 20 nm, at 300 K": {"pure": 79.5, "with_defects": 60.7}, "with boundaries that limit free paths to 100 nm, at 300 K": {"pure": 319, "with_defects": 152}, "with boundaries that limit free paths to 1000 nm, at 300 K": {"pure": 1210, "with_defects": 284}}, "below_which_half_of_the_heat_is_carried_by_relaxation_times_at_300_K": {"frequency_THz": {"pure": 14}, "free_path_nm": {"pure": 490}}, "mean_scattering_rates_of_phonons_at_300_K_per_ns": {"4 THz": {"by_the_defects": 0.84, "by_their_bonds_alone": 0.12, "in_the_pure_crystal": 4.1}, "6 THz": {"by_the_defects": 11, "by_their_bonds_alone": 0.71, "in_the_pure_crystal": 8.2}, "8 THz": {"by_the_defects": 200, "by_their_bonds_alone": 10, "in_the_pure_crystal": 13}, "12 THz": {"by_the_defects": 160, "by_their_bonds_alone": 25, "in_the_pure_crystal": 19}, "16 THz": {"by_the_defects": 140, "by_their_bonds_alone": 98, "in_the_pure_crystal": 22}, "24 THz": {"by_the_defects": 140, "by_their_bonds_alone": 150, "in_the_pure_crystal": 42}}}, "lowest_resonance": {"frequency_THz": 7.4}, "the_guest's_neighbours": [{"to": "1 C", "distance_Å": 1.47, "stretching_constant_eV_per_Å2": 49.6}, {"to": "2 C", "distance_Å": 1.68, "stretching_constant_eV_per_Å2": 17.1}], "principal_stiffnesses_against_moving_that_atom_alone_eV_per_Å2": {"Ar": [17.9, 57.8, 79.7]}}}, "agreement": "At 300 K, 1e20 of these defects per cm³ lower the mean conductivity by 76% in r²SCAN, 76% in HSE06 and 76% in PBEsol. So the methods agree closely on the added resistivity, whose largest value is 1.14 times the smallest. The lowest resonance is at 8.1 THz in r²SCAN, 8.1 THz in HSE06 and 7.4 THz in PBEsol.", "structure": {"host": {"cell_in_Å": {"r²SCAN": {"a": 3.561}, "HSE06": {"a": 3.543}, "PBEsol": {"a": 3.555}}, "sites_in_r²SCAN": [["C", "8a", 0.125, 0.125, 0.125]], "origin_choice": 2, "starting_structure": "a measured one from the Crystallography Open Database"}, "the_guest's_place_in_r²SCAN_as_fractions_of_the_cell": [0.6, 0.375, 0.875], "nearby_atoms_in_r²SCAN_in_Å_from_the_guest_with_x_along_a_and_y_in_the_plane_of_a_and_b": [["Ar", 0.0, 0.0, 0.0], ["C", -1.47, 0.0, 0.0], ["C", 0.33, -1.17, -1.17], ["C", 0.33, 1.17, 1.17], ["C", 1.08, 0.08, 1.9], ["C", 1.08, 1.9, 0.08], ["C", 1.08, -1.9, -0.08], ["C", 1.08, -0.08, -1.9], ["C", 1.91, -0.89, 0.89], ["C", 1.91, 0.89, -0.89], ["C", -1.91, -0.94, 0.94], ["C", -1.91, 0.94, -0.94], ["C", -0.82, 1.74, -1.74], ["C", -0.82, -1.74, 1.74], ["C", -0.8, 1.84, 1.84], ["C", -0.8, -1.84, -1.84]]}, "notes": {"on all the methods": ["These values are for this defect alone, spread at random, with no clusters or precipitates. The higher concentrations may be far more than the crystal can dissolve.", "Spin–orbit coupling is left out.", "In r²SCAN, the added resistivity at 1e20 per cm³ changes by 0.97% without the finest mesh of wavevectors, by relaxation times, and by under 0.1% if the second neighbours' own force constants come from the strain alone.", "In the small supercell, one k-point leaves a force of up to 0.31 eV/Å in r²SCAN on the structure that was relaxed with several. So the defect feels its periodic images strongly there, and the other methods' differences from r²SCAN are less sure.", "The pure crystal's own force constants and scattering rates were calculated once beforehand, in 65 core-hours, which the runs below leave out."]}, "run_times": ["r²SCAN relaxation in VASP (65 atoms): 134 s on 32 vCPUs (Intel Xeon).", "r²SCAN relaxation in VASP, 2 runs (65 to 217 atoms): 32 to 827 s each on 16 vCPUs (AMD EPYC).", "r²SCAN force constants in VASP, 4 runs (65 to 217 atoms): 632 to 1,728 s each on 16 vCPUs (AMD EPYC).", "the change in the force constants, and the supercell's stability, 8 runs: 1 to 3 s each on 4 vCPUs (AMD EPYC).", "the T-matrix, and the Boltzmann equation in phono3py, 3 runs: 297 to 366 s each on 16 vCPUs (AMD EPYC, Intel Xeon).", "the scattering's phase shifts, for any resonances, 3 runs: 53 to 87 s each on 16 vCPUs (AMD EPYC, Intel Xeon).", "HSE06 relaxation in VASP (65 atoms): 206 s on 16 vCPUs (AMD EPYC).", "HSE06 force constants in VASP (65 atoms): 1,392 s on 16 vCPUs (AMD EPYC).", "PBEsol relaxation in VASP (65 atoms): 35 s on 16 vCPUs (Intel Xeon).", "PBEsol force constants in VASP (65 atoms): 185 s on 16 vCPUs (AMD EPYC)."]}